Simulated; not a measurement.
{"formula": "MoSn2", "space_group": "P6_222", "property": "Mössbauer parameters", "of": {"nucleus": "119Sn"}, "method": {"name": "r²SCAN", "program": "dft", "known_error": "In our tests its isomer shifts missed 27 measured ones by 0.12 mm/s on average, and its splittings were typically a quarter off, and too large for tin(II)."}, "notes": ["The parameters are for atoms at rest. The splitting has the sign of eQVzz, for the excited nucleus's tabulated quadrupole moment Q of −132 mb (Stone, IAEA, INDC(NDS)-0833, 2021). A site's number counts its element's sites in the structure's order.", "The isomer shift is against CaSnO₃ or SnO₂, from the density at the nucleus by a straight line that is fitted to measured shifts. How well it ranks similar crystals hasn't been tested.", "Spin–orbit coupling is left out, which can move the gradients at and beside Sn. In our tests it moved some heavy elements' by next to nothing, and Bi's in Bi₂Se₃ by over half.", "The remaining notes are on the crystal's structure and ground state.", "r²SCAN puts grey tin, the reference for Sn, about 0.1 eV per atom too far below white tin, the metal (against the real difference in Mehl et al., arXiv:2010.07168). So a metal's formation energy can be about 0.1 eV too high for each Sn atom, as our fit to measured intermetallics also finds, with a wide scatter. That changes its energy above the hull only where elemental Sn is a competing phase."], "structure": {"cell": {"a": 5.513, "c": 14.241}, "sites": [["Mo", "3a", 0, 0, 0], ["Mo", "3c", 0.5, 0, 0], ["Sn", "6f", 0.5, 0, 0.3968], ["Sn", "6j", 0.1673, 0.3346, 0.5]], "relaxed_in": "r²SCAN", "starting_structure": "a calculated one from the Materials Project"}, "values": {"sites": {"Sn1": {"isomer_shift_mm_per_s": 1.96, "quadrupole_splitting_mm_per_s": 1.28, "Vzz_1e21_V_per_m2": -15.0, "asymmetry": 0.45, "Vzz_axis": "at right angles to c"}, "Sn2": {"isomer_shift_mm_per_s": 1.99, "quadrupole_splitting_mm_per_s": 1.89, "Vzz_1e21_V_per_m2": -22.2, "asymmetry": 0.41, "Vzz_axis": "at 23° to its shortest bond (to Mo)"}}, "mean_isomer_shift_mm_per_s": 1.97}, "ground_state": {"method": "r²SCAN", "program": "dft", "energy_above_hull_meV_per_atom": 61, "magnetic_order": "none"}, "notes_on_the_results": {"notes": ["By Löwdin's projections, Sn1's valence shell holds 1.40 s and 2.59 p electrons, of which the p orbital along the axis of Vzz holds 0.96 electrons, and the two across it 0.81 each on average; Sn2's valence shell holds 1.40 s and 2.54 p electrons, of which the p orbital along the axis of Vzz holds 0.99 electrons, and the two across it 0.78 each on average. These counts move charge from anions to cations, so they compare only between sites with like neighbours, and to about 0.03 electron. They can explain a change of tens of percent in a gradient, but no smaller one. In a few test crystals an s electron was worth about +3.6 mm/s of shift, and a p electron −0.4."]}, "run_times": {"this_property": ["r²SCAN single point with electric field gradients, 2 runs (18 atoms): 11 s (324 k-points) and 16 s (720 k-points) on 16 vCPUs (AMD EPYC).", "r²SCAN single point (18 atoms, 324 k-points): 16 s on 16 vCPUs (AMD EPYC).", "Together these used 11 vCPU-minutes."]}}